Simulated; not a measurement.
{"formula": "Ag3PO4", "space_group": "Pmn2_1", "property": "Seebeck coefficient against doping and temperature", "of": {"carriers": "electrons"}, "method": {"name": "Boltzmann equation at a constant relaxation time, on HSE06's bands with spin–orbit coupling, as our own script fitted them to its levels and r²SCAN's", "program": "The DFT code and BoltzTraP2 26.3.1", "known_error": "In our tests on 16 doped crystals with gaps under 1 eV in r²SCAN, it missed 66 measured coefficients by 20 μV/K in the median, and nine in ten by under 70."}, "notes": ["BoltzTraP2 interpolated the bands from 151 k-points that symmetry leaves distinct, and misses further points near the edges by about 1 meV.", "Each mass is that of one parabolic band with as many electrons and the same conductivity or Seebeck coefficient.", "The values without an axis are for grains of all orientations side by side.", "While one sign of carrier conducts, the coefficient depends on how the relaxation time changes with energy, and not on its length. The second set of values has scattering in proportion to the density of states, which in doped crystals missed measurements by more, nearly always falling short, and sometimes had the wrong sign.", "The highest power factor is sought among the dopings of 10¹⁷ to 10²¹ per cm³ that give the coefficient the carriers' own sign, and leave the Fermi level within 0.5 eV of the gap.", "Doping only moves the Fermi level in the static crystal's bands, which is crude at 10²¹ per cm³. Phonon drag and polarons are left out, and whether the crystal can be so doped or so heated isn't calculated.", "The remaining notes are on the crystal's structure and ground state.", "r²SCAN puts Cu's and Ag's filled d levels too high, so such a compound's gap is typically 0.8 to 1.5 eV too narrow, and can close."], "caution": "Some of these results are doubtful; see the notes after them.", "structure": {"cell": {"a": 6.737, "b": 6.17, "c": 5.415}, "sites": [["Ag", "2a", 0, 0.1896, 0], ["Ag", "4b", 0.2128, 0.2924, 0.4663], ["P", "2a", 0, 0.7933, 0.4612], ["O", "2a", 0, 0.0129, 0.5976], ["O", "2a", 0, 0.8275, 0.179], ["O", "4b", 0.1872, 0.6629, 0.5385]], "relaxed_in": "r²SCAN", "starting_structure": "a calculated one from the Open Quantum Materials Database"}, "values": {"net_doping_per_cm3": [1e+18, 1e+19, 1e+20, 1e+21], "seebeck_coefficient_microvolt_per_K": {"300 K": [-386, -197, -60, null], "600 K": [-477, -282, -112, null], "900 K": [-530, -334, -153, null]}, "seebeck_coefficient_with_scattering_by_density_of_states_microvolt_per_K": {"300 K": [-336, -155, -38, null], "600 K": [-428, -235, -77, null], "900 K": [-480, -285, -111, null]}, "seebeck_coefficient_by_axis_microvolt_per_K": {"a": {"300 K": [-386, -197, -60, null], "600 K": [-476, -281, -112, null], "900 K": [-530, -333, -152, null]}, "b": {"300 K": [-386, -197, -60, null], "600 K": [-477, -282, -112, null], "900 K": [-530, -334, -152, null]}, "c": {"300 K": [-386, -198, -61, null], "600 K": [-477, -282, -112, null], "900 K": [-531, -334, -153, null]}}, "conductivity_over_relaxation_time_1e18_per_ohm_m_s": {"300 K": [0.065, 0.64, 6.1, null], "600 K": [0.063, 0.63, 6.0, null], "900 K": [0.061, 0.61, 5.9, null]}, "conductivity_over_relaxation_time_by_axis_1e18_per_ohm_m_s": {"a": {"300 K": [0.071, 0.71, 6.7, null], "600 K": [0.069, 0.69, 6.6, null], "900 K": [0.067, 0.67, 6.5, null]}, "b": {"300 K": [0.072, 0.71, 6.9, null], "600 K": [0.07, 0.7, 6.7, null], "900 K": [0.068, 0.68, 6.6, null]}, "c": {"300 K": [0.051, 0.5, 4.8, null], "600 K": [0.049, 0.49, 4.8, null], "900 K": [0.048, 0.48, 4.7, null]}}, "fermi_level_above_the_conduction_band_bottom_eV": {"300 K": [-0.05, 0.02, 0.17, null], "600 K": [-0.16, -0.03, 0.16, null], "900 K": [-0.28, -0.1, 0.14, null]}, "conductivity_mass_in_electron_masses": {"300 K": [0.44, 0.44, 0.46, null], "600 K": [0.45, 0.45, 0.47, null], "900 K": [0.46, 0.46, 0.47, null]}, "seebeck_mass_in_electron_masses": {"300 K": [0.43, 0.44, 0.44, null], "600 K": [0.44, 0.44, 0.45, null], "900 K": [0.44, 0.44, 0.45, null]}, "highest_power_factor_over_relaxation_time_1e10_W_per_m_K2_s": {"300 K": 2.8, "600 K": 7.7, "900 K": 14}, "doping_at_that_power_factor_per_cm3": {"300 K": 3e+19, "600 K": 7e+19, "900 K": 1e+20}, "seebeck_coefficient_at_that_power_factor_microvolt_per_K": {"300 K": -130, "600 K": -134, "900 K": -132}, "gap_of_these_bands_eV": 1.85}, "ground_state": {"method": "r²SCAN", "program": "dft", "energy_above_hull_meV_per_atom": 24, "magnetic_order": "none"}, "notes_on_the_results": {"notes": ["The bands are r²SCAN's, corrected by a fit to HSE06's own levels at 38 k-points. Near the edges the fit misses a point that is left out of it by about 1 meV, on average.", "The bands have a gap of 1.85 eV, against a gap of 0.66 eV in r²SCAN with spin–orbit coupling.", "Within 0.3 eV of their bottom, the conduction bands have minima at Γ (one valley).", "A null Seebeck coefficient at one doping is where the Fermi level would lie over 0.5 eV beyond the gap, which wasn't calculated.", "The remaining notes are on the crystal's structure and ground state.", "The crystal lies 24 meV per atom above another structure of this formula, one built by analogy with a form of Ag₃VO₄, in space group C2/c.", "Another structure of this formula, a measured one (COD 1007043) in space group P-43n, lies 12 meV per atom below the crystal."]}, "run_times": {"this_property": ["r²SCAN+SOC single point with band energies, 6 runs (16 atoms, 96 k-points): from 22 s (bands at 8 k-points) to 38 s (bands at 39 k-points) on 16 vCPUs, summing to 3.1 min.", "Gaussian-process model of a hybrid's correction to the bands, 3 runs: 2 s each on 4 vCPUs (AMD EPYC), summing to 6 s.", "HSE06+SOC single point with band energies, 4 runs (16 atoms, 3×3×3 k-mesh, light settings): from 56 s (bands at 6 k-points) to 3.1 min (bands at 9 k-points) on 32 vCPUs, summing to 7.1 min.", "BoltzTraP2, band interpolation and Boltzmann transport (16 atoms, 24 bands, 151 irreducible k-points): 8 s on 4 vCPUs (AMD EPYC).", "BoltzTraP2, band interpolation and search for valleys (16 atoms, 24 bands, 151 irreducible k-points): 3 s on 4 vCPUs (AMD EPYC).", "Together these used 4.6 vCPU-hours."]}}